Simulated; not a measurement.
{"material": "amorphous Mg₀.₈Al₀.₂O₁.₁ on Si", "family": "amorphous insulators on silicon, germanium and other cubic channels", "design": {"channel": "Si", "host": "Mg", "guest": "Al", "share": 0.2, "nitrogen": 0}, "what": "one cell of amorphous Mg₀.₈Al₀.₂O₁.₁", "formula": "Al12Mg48O66", "method": "Quenched from the melt with the learned potential PET-MAD, which also gave the vibrations, and relaxed with its cell in r²SCAN (our DFT code). The gap with vibrations is from one snapshot, so its difference from the gap at rest is noisy. A gap is at Γ. It passes over one filled level for every 20 anions, and up to as many empty ones that are spread over fewer than ten atoms. The optical permittivity is from r²SCAN in VASP.", "check_against_measurements": {"summary": "This method failed its check, against internal photoemission from one group on 12 channels and photoemission from seven groups on silicon. Between channels, a change in the insulator's conduction edge over the channel's valence edge was 0.68 eV off (root mean square), where 0.5 was allowed and predicting no change gives 0.70. A change of insulator was 0.69 eV off for electrons, against 0.64, and 0.87 for holes, against 0.92. Without silica, both were about twice as far off as predicting no change. Against internal photoemission, the conduction edges of insulators other than silica lay 0.5 eV too low on silicon, on average, and 0.5 eV too high on germanium. Barriers for holes were 0.7 eV too high on average, and Al₂O₃'s and HfO₂'s on silicon 0.9 to 2.3 eV too high. Nine of the alloy channels weren't compared, SiGe among them. The channel's gap, which the barrier for electrons subtracts, is unchecked, as are the density, the permittivity and the bonds.", "properties": {}}, "caveats": ["By our own rule, a cell is partly crystallised if its cations' strongest Bragg peak is over half a perfect crystal's. Glassy ones have 0.15 to 0.4 of it, and some lie between.", "The hybrid's gaps of these glasses can miss those of real films by about 2 eV either way. Silica's is 9.9 eV against a measured 8.9 (Afanas'ev and Stesmans, 2000)."], "quench_ps": 14.4, "partly_crystallised": false, "density_g_cm3": 2.982, "optical_permittivity_zz": 2.832, "gap_ev": {"r2scan": 3.765, "hse06": 4.742, "dielectric_dependent_pbe0": 6.468, "dielectric_dependent_pbe0_with_vibrations": 6.256}, "cations": {"Al": {"anions_around": 4.25, "median_bond_angstrom": 1.768}, "Mg": {"anions_around": 4.812, "median_bond_angstrom": 2.036}}, "largest_force_left_ev_angstrom": 0.05, "structure_from_learned_potential": {"lattice_angstrom": [[11.245, 0.0, 0.0], [0.0, 11.245, 0.0], [0.0, 0.0, 11.245]], "sites_fractional": [["Mg", 0.6273, 0.462, 0.9007], ["Mg", 0.8141, 0.7042, 0.5519], ["Mg", 0.2096, 0.6953, 0.8801], ["O", 0.7778, 0.8335, 0.6817], ["O", 0.3488, 0.4092, 0.4123], ["O", 0.3365, 0.0865, 0.6377], ["Al", 0.8521, 0.085, 0.2926], ["O", 0.9825, 0.7358, 0.6203], ["O", 0.6565, 0.0302, 0.9847], ["O", 0.1696, 0.3214, 0.979], ["Mg", 0.2362, 0.1862, 0.0623], ["Mg", 0.4005, 0.2929, 0.2889], ["O", 0.9403, 0.1871, 0.3695], ["O", 0.2818, 0.3182, 0.756], ["Mg", 0.7151, 0.9504, 0.5064], ["Mg", 0.5389, 0.0915, 0.7086], ["Mg", 0.0899, 0.4146, 0.1038], ["O", 0.1491, 0.5318, 0.4882], ["Mg", 0.7532, 0.6894, 0.8044], ["O", 0.8996, 0.5946, 0.847], ["Mg", 0.0031, 0.5742, 0.703], ["Mg", 0.8845, 0.4158, 0.8857], ["O", 0.5464, 0.7884, 0.7731], ["Mg", 0.0148, 0.0968, 0.5036], ["O", 0.3479, 0.6816, 0.9887], ["O", 0.4738, 0.7849, 0.2742], ["O", 0.6697, 0.3748, 0.5252], ["O", 0.4507, 0.4323, 0.9084], ["Mg", 0.7822, 0.9506, 0.0811], ["O", 0.4755, 0.8735, 0.0388], ["O", 0.7427, 0.7881, 0.4192], ["Mg", 0.1256, 0.6477, 0.3524], ["O", 0.6911, 0.833, 0.1733], ["Mg", 0.6557, 0.454, 0.3173], ["O", 0.2412, 0.8541, 0.786], ["Mg", 0.5006, 0.7327, 0.93], ["O", 0.9069, 0.2118, 0.914], ["O", 0.4573, 0.1774, 0.4169], ["O", 0.073, 0.791, 0.9464], ["O", 0.1933, 0.0862, 0.8954], ["O", 0.518, 0.2609, 0.7261], ["Al", 0.7569, 0.4679, 0.6247], ["Mg", 0.1461, 0.0071, 0.7402], ["O", 0.1772, 0.7803, 0.4428], ["Mg", 0.1058, 0.2092, 0.297], ["Mg", 0.6818, 0.9209, 0.8149], ["Mg", 0.0682, 0.9767, 0.188], ["Mg", 0.733, 0.6982, 0.0633], ["O", 0.6724, 0.3266, 0.0001], ["Al", 0.4991, 0.029, 0.9941], ["Al", 0.9429, 0.1395, 0.0484], ["Mg", 0.9947, 0.6356, 0.9903], ["O", 0.8249, 0.4059, 0.3084], ["O", 0.8959, 0.6879, 0.121], ["Mg", 0.2274, 0.2203, 0.6217], ["Mg", 0.0816, 0.2304, 0.8534], ["O", 0.9502, 0.6212, 0.3271], ["O", 0.8481, 0.2427, 0.6057], ["Al", 0.1941, 0.4033, 0.4149], ["O", 0.5374, 0.5575, 0.3925], ["O", 0.1042, 0.4, 0.2852], ["Mg", 0.5044, 0.3182, 0.063], ["Al", 0.9285, 0.8811, 0.6479], ["O", 0.8177, 0.1504, 0.1467], ["O", 0.642, 0.6282, 0.9363], ["O", 0.7094, 0.1021, 0.7599], ["Al", 0.5454, 0.8846, 0.1799], ["Al", 0.8657, 0.55, 0.2036], ["O", 0.1316, 0.2826, 0.4937], ["Mg", 0.331, 0.5122, 0.0259], ["Mg", 0.7946, 0.2625, 0.4414], ["O", 0.2329, 0.9238, 0.1348], ["O", 0.5034, 0.0321, 0.1992], ["O", 0.7089, 0.5865, 0.211], ["Mg", 0.7672, 0.323, 0.1492], ["Mg", 0.3288, 0.0314, 0.252], ["O", 0.5467, 0.9866, 0.5707], ["Mg", 0.3276, 0.7679, 0.1422], ["O", 0.0672, 0.1635, 0.6857], ["Mg", 0.9639, 0.4682, 0.4048], ["Al", 0.181, 0.9322, 0.4468], ["O", 0.9111, 0.4457, 0.0829], ["Mg", 0.1734, 0.4436, 0.8464], ["Mg", 0.5004, 0.4225, 0.5064], ["Mg", 0.3955, 0.5359, 0.2894], ["O", 0.9508, 0.9856, 0.0255], ["Mg", 0.5267, 0.6635, 0.6479], ["O", 0.1173, 0.034, 0.3535], ["Al", 0.4261, 0.3811, 0.7623], ["Al", 0.947, 0.8766, 0.9149], ["O", 0.3959, 0.4239, 0.1585], ["Mg", 0.6223, 0.6991, 0.3241], ["O", 0.2754, 0.1932, 0.2333], ["Mg", 0.7238, 0.1787, 0.9234], ["O", 0.9712, 0.955, 0.7815], ["O", 0.5933, 0.3054, 0.239], ["O", 0.7387, 0.4054, 0.7704], ["O", 0.18, 0.6001, 0.7357], ["Mg", 0.3551, 0.7687, 0.4082], ["Mg", 0.8553, 0.7817, 0.2789], ["O", 0.4593, 0.0125, 0.8373], ["Mg", 0.4051, 0.8792, 0.7184], ["O", 0.1504, 0.5496, 0.9914], ["O", 0.8803, 0.0001, 0.5589], ["O", 0.4169, 0.1684, 0.006], ["O", 0.696, 0.6097, 0.6393], ["Mg", 0.9969, 0.3249, 0.6246], ["O", 0.025, 0.3937, 0.7787], ["O", 0.9047, 0.4852, 0.5714], ["O", 0.2772, 0.6556, 0.2679], ["Al", 0.4215, 0.0559, 0.505], ["O", 0.7242, 0.0943, 0.3828], ["O", 0.3716, 0.7291, 0.5835], ["Mg", 0.5844, 0.1434, 0.3026], ["Mg", 0.2051, 0.9215, 0.9586], ["Mg", 0.1624, 0.7717, 0.6286], ["O", 0.903, 0.9451, 0.2501], ["O", 0.0679, 0.1553, 0.1335], ["Mg", 0.2872, 0.568, 0.6015], ["Mg", 0.6889, 0.2629, 0.6785], ["Mg", 0.8837, 0.1074, 0.7123], ["Mg", 0.3483, 0.1544, 0.8383], ["O", 0.7967, 0.8296, 0.9294], ["O", 0.1111, 0.947, 0.584], ["O", 0.4416, 0.4962, 0.6548], ["O", 0.3365, 0.9544, 0.4175]]}, "structure_after_r2scan": {"lattice_angstrom": [[11.157, 0.086, 0.02], [0.086, 11.509, -0.124], [0.02, -0.124, 11.046]], "sites_fractional": [["Mg", 0.6268, 0.4638, 0.9064], ["Mg", 0.814, 0.7108, 0.5517], ["Mg", 0.2149, 0.6959, 0.8785], ["O", 0.782, 0.8385, 0.6794], ["O", 0.3496, 0.4083, 0.4175], ["O", 0.3301, 0.0846, 0.6428], ["Al", 0.8495, 0.0855, 0.2929], ["O", 0.9861, 0.7354, 0.6172], ["O", 0.6597, 0.0288, 0.9866], ["O", 0.1672, 0.3193, 0.9807], ["Mg", 0.2343, 0.1864, 0.062], ["Mg", 0.3997, 0.2915, 0.2908], ["O", 0.9363, 0.19, 0.3667], ["O", 0.2833, 0.3192, 0.754], ["Mg", 0.7171, 0.9497, 0.5089], ["Mg", 0.5452, 0.0962, 0.7069], ["Mg", 0.0891, 0.4178, 0.1028], ["O", 0.1505, 0.5357, 0.4874], ["Mg", 0.7526, 0.6943, 0.8017], ["O", 0.9025, 0.6006, 0.8434], ["Mg", 0.0071, 0.577, 0.6965], ["Mg", 0.8854, 0.4315, 0.8848], ["O", 0.5486, 0.7862, 0.769], ["Mg", 0.007, 0.1034, 0.5051], ["O", 0.3513, 0.68, 0.9892], ["O", 0.4698, 0.7853, 0.2699], ["O", 0.6717, 0.3779, 0.5267], ["O", 0.4508, 0.4306, 0.9117], ["Mg", 0.7829, 0.9465, 0.0826], ["O", 0.4765, 0.8753, 0.0322], ["O", 0.7386, 0.7885, 0.4185], ["Mg", 0.1214, 0.6455, 0.3511], ["O", 0.6898, 0.832, 0.1727], ["Mg", 0.6527, 0.4562, 0.3136], ["O", 0.2477, 0.8541, 0.7866], ["Mg", 0.5015, 0.7333, 0.9272], ["O", 0.9081, 0.1961, 0.9092], ["O", 0.4473, 0.1674, 0.4171], ["O", 0.0764, 0.7893, 0.9458], ["O", 0.1966, 0.0862, 0.897], ["O", 0.5202, 0.2626, 0.7203], ["Al", 0.7574, 0.4723, 0.6256], ["Mg", 0.1531, 0.0095, 0.7375], ["O", 0.1698, 0.7848, 0.4287], ["Mg", 0.1038, 0.2114, 0.2979], ["Mg", 0.682, 0.9236, 0.8152], ["Mg", 0.0678, 0.9776, 0.1905], ["Mg", 0.7335, 0.6993, 0.0611], ["O", 0.6719, 0.3256, 0.0018], ["Al", 0.5008, 0.0297, 0.9981], ["Al", 0.945, 0.1302, 0.0455], ["Mg", 0.9992, 0.64, 0.9892], ["O", 0.8224, 0.4085, 0.3045], ["O", 0.8956, 0.6862, 0.1223], ["Mg", 0.2285, 0.2218, 0.6183], ["Mg", 0.0799, 0.2312, 0.8538], ["O", 0.9455, 0.6172, 0.3293], ["O", 0.8509, 0.2373, 0.6055], ["Al", 0.1929, 0.4056, 0.4156], ["O", 0.5358, 0.5604, 0.3971], ["O", 0.1023, 0.4003, 0.2844], ["Mg", 0.5011, 0.3179, 0.0603], ["Al", 0.9379, 0.8836, 0.6431], ["O", 0.8177, 0.1491, 0.1446], ["O", 0.6427, 0.6285, 0.9334], ["O", 0.7114, 0.1058, 0.7611], ["Al", 0.5424, 0.8832, 0.1774], ["Al", 0.8621, 0.5511, 0.2016], ["O", 0.1301, 0.29, 0.494], ["Mg", 0.3325, 0.5172, 0.0322], ["Mg", 0.79, 0.2637, 0.4415], ["O", 0.2331, 0.9226, 0.1385], ["O", 0.5017, 0.0296, 0.1966], ["O", 0.704, 0.5869, 0.2079], ["Mg", 0.7722, 0.3206, 0.1491], ["Mg", 0.326, 0.0356, 0.2577], ["O", 0.5441, 0.9836, 0.5726], ["Mg", 0.3243, 0.767, 0.1436], ["O", 0.0707, 0.1617, 0.6825], ["Mg", 0.9611, 0.466, 0.4023], ["Al", 0.1753, 0.932, 0.4459], ["O", 0.9091, 0.4481, 0.0779], ["Mg", 0.1743, 0.4414, 0.8487], ["Mg", 0.5032, 0.4254, 0.5089], ["Mg", 0.3931, 0.5324, 0.2946], ["O", 0.9535, 0.9791, 0.0281], ["Mg", 0.525, 0.6621, 0.6425], ["O", 0.1167, 0.0403, 0.3596], ["Al", 0.4272, 0.3804, 0.7625], ["Al", 0.9492, 0.8736, 0.9123], ["O", 0.3958, 0.4226, 0.1613], ["Mg", 0.6184, 0.6993, 0.3234], ["O", 0.2738, 0.1947, 0.2347], ["Mg", 0.7245, 0.1749, 0.9302], ["O", 0.9752, 0.9547, 0.783], ["O", 0.5903, 0.3027, 0.2486], ["O", 0.74, 0.4125, 0.7723], ["O", 0.1819, 0.596, 0.7381], ["Mg", 0.3483, 0.7672, 0.4035], ["Mg", 0.8531, 0.7843, 0.2784], ["O", 0.4679, 0.0155, 0.8353], ["Mg", 0.4119, 0.8849, 0.7212], ["O", 0.1525, 0.5486, 0.9951], ["O", 0.8819, 0.9998, 0.5576], ["O", 0.419, 0.1686, 0.0071], ["O", 0.6988, 0.613, 0.636], ["Mg", 0.9947, 0.3245, 0.6261], ["O", 0.0249, 0.3907, 0.7829], ["O", 0.9073, 0.4788, 0.5728], ["O", 0.2766, 0.6502, 0.2639], ["Al", 0.4169, 0.0505, 0.5077], ["O", 0.7213, 0.0947, 0.3852], ["O", 0.3638, 0.722, 0.5779], ["Mg", 0.5806, 0.1411, 0.3038], ["Mg", 0.2055, 0.923, 0.9584], ["Mg", 0.1695, 0.7704, 0.6243], ["O", 0.9005, 0.9458, 0.2531], ["O", 0.0685, 0.1485, 0.1336], ["Mg", 0.2888, 0.5644, 0.6014], ["Mg", 0.695, 0.2674, 0.6839], ["Mg", 0.8869, 0.1068, 0.7192], ["Mg", 0.35, 0.1529, 0.8364], ["O", 0.7979, 0.8286, 0.929], ["O", 0.1077, 0.9376, 0.5875], ["O", 0.4436, 0.497, 0.6599], ["O", 0.3328, 0.9499, 0.4204]]}, "run_times": ["r²SCAN and HSE06 on the channel's crystal in our DFT code (8 atoms): 26 s on 16 vCPUs (Intel Xeon).", "melt, quench and vibrations of the glass with PET-MAD, 6 runs (126 atoms): 2,616 to 4,400 s each on 4 vCPUs (AMD EPYC).", "r²SCAN relaxation of the glass in our DFT code, 6 runs (126 atoms): 61 to 354 s each on 16 vCPUs (AMD EPYC, Intel Xeon).", "levels of the glass in our DFT code, once with HSE06 and twice with dielectric-dependent PBE0, 6 runs (126 atoms): 252 to 393 s each on 16 vCPUs (AMD EPYC, Intel Xeon).", "melt and quench of the insulator on the channel with PET-MAD, 10 runs (251 atoms): 1,378 to 1,788 s each on 16 vCPUs (AMD EPYC).", "r²SCAN relaxation of the stack in our DFT code, 10 runs (251 atoms): 93 to 229 s each on 16 vCPUs (AMD EPYC, Intel Xeon)."]}